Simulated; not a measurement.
{"material": "Hf₂Cu on Si(001)", "family": "metallic compounds on silicon and germanium", "design": {"semiconductor": "Si", "face": "(001)", "contact": "Hf2Cu"}, "name": "Hf₂Cu on Si(001)", "semiconductor": "Si", "semiconductor_face": "(001)", "contact": "Hf2Cu", "contact_structure": "relaxed from COD 1524980", "contact_space_group": "I4/mmm", "spin": "none, so any magnetic order is left out", "terminating_element": null, "segregated_element": null, "method": "Periodic cells of alternating semiconductor and contact, each with two interfaces and its own orientation of the contact, which takes the strain. The learned potential PET-MAD chose each cell's endings and arrangement. Our DFT code then relaxed all but the semiconductor's middle in r²SCAN (PAW, 480 eV). A barrier joins r²SCAN's Fermi level to the bulk's HSE06 band edges through the electrostatic potential in that middle, with spin–orbit coupling in the valence edge. It and the interface energy are means of the cell's two interfaces. The interface energy is against the bulk semiconductor and the strained contact, whose strain energy is the learned potential's, at the chemical potentials given, which are in the middle of any range that is left free, and against the pure element for any added atoms. That with no reservoir has each cell at the potentials that favour it least, of those that the two crystals allow. A relaxation has settled once its forces are under 0.12 eV/Å and the next step promises under 0.03 eV, or once they are under 0.35 eV/Å and two steps have gained under 0.03 eV.", "check_against_measurements": {"summary": "This method failed its comparison with measurements on such contacts. Against published barriers of 12 compound contacts on Si and Ge, half of them sputtered nitrides and most with one reading, it was 0.30 eV off (root mean square). The difference between two contacts was 0.36 eV off, which is worse than the 0.26 eV of predicting none, and had the right sign in only 7 of 18 pairs that differ by 0.2 eV or more. Three of the nitrides, including the worst miss, had an amorphous layer at the interface, which the calculation lacks, but it fails without them too. SiGe and interface energies are unchecked. So these values are this method's, and aren't known to be a real contact's.", "properties": {}}, "notes": ["every interface is clean and at 0 K; the search lets the outer 3 to 4 Å of each crystal mix, which for a reactive metal can take up most or all of the contact, as that may be only 11 Å thick", "the search is short and can miss the lowest arrangement, and the barriers have no image lowering or band bending", "the k-mesh is shifted to leave out the zone's centre, so states at a band's very edge aren't sampled; a negative barrier means that the Fermi level lies in the band, and its size is rough", "VASP supplied the band edges' small steps from the k-mesh to the true extrema, and the spin–orbit shift"], "caution": "Some of these results are doubtful; see the notes after them.", "electron_barrier_eV": 0.45, "hole_barrier_eV": 0.67, "hse06_band_gap_eV": 1.12, "interface_energy_J_per_m2": -0.11, "interface_energy_with_no_reservoir_J_per_m2": 0.09, "values_are": "means over the cells", "cells_without_a_result": 0, "barrier_standard_error_eV": 0.18, "barrier_standard_error_is": "from the difference between a cell's two interfaces", "chemical_potentials_against_the_elements_eV": {"Si": 0.0, "Hf": -0.12, "Cu": -0.23}, "cells": [{"contact_face": "(001)", "contact_strains_percent": [-3.7, -3.7], "area_angstrom2": 74.0, "formula": "Cu16Hf48Si81", "electron_barrier_eV": 0.45, "hole_barrier_eV": 0.67, "interface_energy_J_per_m2": -0.11, "rough_electron_barriers_at_the_semiconductors_upper_and_lower_faces_from_the_field_in_its_middle_eV": [0.27, 0.62], "depth_of_the_deepest_atom_whose_bonding_differs_from_the_bulks_angstrom": 4.3, "k_mesh": [4, 4, 1], "largest_force_eV_per_angstrom": 0.06, "relaxation_settled": true, "thickest_mixed_layer_angstrom": 3.4, "contact_atoms": 64, "contact_atoms_over_3.6_angstrom_from_the_semiconductors": 29, "structure_from_the_learned_potential": {"lattice_angstrom": [[3.846, 7.693, 0.0], [-7.693, 3.846, 0.0], [-0.357, 2.426, 37.117]], "species": ["Hf", "Hf", "Hf", "Hf", "Hf", "Hf", "Hf", "Hf", "Si", "Si", "Hf", "Hf", "Hf", "Hf", "Hf", "Hf", "Si", "Hf", "Si", "Si", "Hf", "Si", "Si", "Si", "Si", "Si", "Si", "Si", "Si", "Si", "Si", "Si", "Si", "Si", "Si", "Si", "Si", "Si", "Si", "Si", "Si", "Si", "Si", "Si", "Si", "Si", "Si", "Si", "Si", "Si", "Si", "Si", "Si", "Si", "Si", "Si", "Si", "Si", "Si", "Si", "Si", "Si", "Si", "Si", "Si", "Si", "Si", "Si", "Si", "Si", "Si", "Si", "Si", "Si", "Si", "Si", "Si", "Si", "Si", "Si", "Si", "Si", "Si", "Si", "Si", "Si", "Si", "Hf", "Hf", "Si", "Si", "Si", "Si", "Si", "Si", "Si", "Hf", "Hf", "Hf", "Hf", "Hf", "Si", "Hf", "Si", "Si", "Hf", "Hf", "Hf", "Hf", "Hf", "Hf", "Hf", "Hf", "Cu", "Cu", "Cu", "Cu", "Cu", "Cu", "Cu", "Cu", "Hf", "Hf", "Hf", "Hf", "Hf", "Hf", "Hf", "Hf", "Hf", "Hf", "Hf", "Hf", "Hf", "Hf", "Hf", "Hf", "Cu", "Cu", "Cu", "Cu", "Cu", "Cu", "Cu", "Cu"], "cartesian_positions_angstrom": [[-4.521, 6.804, -14.98], [2.223, 5.976, -14.782], [0.251, 2.002, -14.914], [-0.76, 4.967, -14.749], [-1.734, 7.857, -14.85], [1.259, 8.879, -14.8], [-2.681, 10.803, -14.418], [-3.597, 4.059, -14.364], [1.274, 3.916, -13.395], [0.27, 6.967, -13.208], [-3.842, 8.554, -12.55], [-0.75, 9.447, -12.581], [-1.352, 3.042, -12.506], [2.807, 7.643, -12.193], [-5.6, 5.627, -12.233], [-2.076, 6.095, -12.083], [-3.644, 4.006, -11.444], [0.793, 5.027, -11.048], [0.148, 7.526, -10.904], [-0.036, 1.991, -10.361], [-6.103, 3.502, -10.354], [-3.896, 6.946, -10.285], [-4.255, 9.429, -10.062], [0.033, 9.705, -9.983], [-1.654, 5.828, -9.251], [-5.7, 5.938, -9.067], [-1.818, 1.976, -8.784], [1.605, 5.742, -8.625], [-2.011, 9.489, -8.592], [-1.902, 3.994, -7.611], [-5.756, 3.919, -7.518], [-1.852, 7.497, -7.489], [-5.812, 7.647, -7.392], [1.919, 7.729, -7.44], [0.016, 7.701, -6.085], [-3.804, 3.874, -6.178], [-3.82, 7.65, -6.136], [-7.678, 3.867, -6.128], [-0.063, 3.846, -6.113], [0.0, 9.616, -4.76], [-3.846, 5.77, -4.76], [-3.846, 9.616, -4.76], [0.0, 1.923, -4.76], [0.0, 5.77, -4.76], [1.923, 5.77, -3.4], [-1.923, 1.923, -3.4], [-1.923, 5.77, -3.4], [-1.923, 9.616, -3.4], [-5.77, 5.77, -3.4], [1.923, 7.693, -2.04], [-1.923, 3.846, -2.04], [-1.923, 7.693, -2.04], [-5.77, 3.846, -2.04], [-5.77, 7.693, -2.04], [-3.846, 7.693, -0.68], [-7.693, 3.846, -0.68], [0.0, 3.846, -0.68], [0.0, 7.693, -0.68], [-3.846, 3.846, -0.68], [-3.846, 9.616, 0.68], [0.0, 1.923, 0.68], [0.0, 5.77, 0.68], [0.0, 9.616, 0.68], [-3.846, 5.77, 0.68], [-1.923, 5.77, 2.04], [-1.923, 9.616, 2.04], [-5.77, 5.77, 2.04], [1.923, 5.77, 2.04], [-1.923, 1.923, 2.04], [-1.923, 7.693, 3.4], [-5.77, 3.846, 3.4], [-5.77, 7.693, 3.4], [1.923, 7.693, 3.4], [-1.923, 3.846, 3.4], [0.0, 3.846, 4.76], [0.0, 7.693, 4.76], [-3.846, 3.846, 4.76], [-3.846, 7.693, 4.76], [-3.846, 11.539, 4.76], [1.766, 5.808, 6.877], [-0.368, 5.772, 6.041], [-0.116, 9.638, 6.213], [-3.782, 5.728, 6.184], [-3.817, 9.646, 6.01], [-0.23, 1.886, 6.184], [-5.843, 5.835, 7.282], [-2.096, 9.638, 7.6], [-0.658, 7.453, 8.202], [-7.78, 3.977, 8.298], [-2.55, 5.543, 8.304], [-3.086, 2.11, 8.453], [1.568, 6.42, 9.057], [-5.56, 7.99, 8.464], [-4.848, 3.993, 8.448], [-3.221, 7.712, 9.213], [-0.786, 2.386, 9.708], [-5.767, 5.951, 10.054], [-0.018, 4.856, 10.544], [1.302, 8.313, 10.679], [-1.758, 9.89, 10.361], [-3.027, 3.861, 10.554], [-7.488, 4.173, 11.009], [-4.667, 9.206, 10.916], [-1.119, 7.342, 11.374], [-3.726, 6.53, 11.555], [-0.909, 2.469, 12.569], [-5.147, 4.495, 12.835], [-0.044, 9.484, 12.962], [0.803, 6.448, 13.114], [-5.887, 7.449, 12.967], [-1.968, 5.326, 13.12], [-2.862, 8.368, 13.275], [-4.086, 11.11, 13.44], [-1.862, 10.32, 14.835], [-0.982, 7.47, 14.885], [1.698, 8.533, 14.79], [-5.01, 9.073, 14.872], [-4.067, 6.367, 14.772], [-3.048, 3.524, 14.802], [-0.048, 4.374, 14.795], [-6.835, 5.563, 14.761], [-0.111, 9.331, 16.673], [0.892, 6.414, 16.584], [-3.941, 11.225, 16.634], [-3.005, 8.364, 16.628], [-2.021, 5.469, 16.564], [-1.084, 2.584, 16.587], [-5.888, 7.355, 16.669], [-4.91, 4.497, 16.603], [-2.034, 10.28, 18.863], [-1.068, 7.37, 18.763], [1.827, 8.344, 18.783], [-4.916, 9.311, 18.834], [-3.948, 6.405, 18.799], [-2.984, 3.563, 18.86], [-0.109, 4.51, 18.823], [-6.829, 5.449, 18.801], [-3.952, 11.394, 20.617], [-2.956, 8.196, 20.578], [-0.082, 9.236, 20.577], [0.797, 6.544, 20.563], [-5.827, 7.197, 20.64], [-4.958, 4.666, 20.729], [-2.113, 5.592, 20.621], [-0.994, 2.475, 20.568]]}, "structure_relaxed_in_r2scan": {"lattice_angstrom": [[3.846, 7.693, 0.0], [-7.693, 3.846, 0.0], [-0.367, 2.469, 37.215]], "species": ["Hf", "Hf", "Hf", "Hf", "Hf", "Hf", "Hf", "Hf", "Si", "Si", "Hf", "Hf", "Hf", "Hf", "Hf", "Hf", "Si", "Hf", "Si", "Si", "Hf", "Si", "Si", "Si", "Si", "Si", "Si", "Si", "Si", "Si", "Si", "Si", "Si", "Si", "Si", "Si", "Si", "Si", "Si", "Si", "Si", "Si", "Si", "Si", "Si", "Si", "Si", "Si", "Si", "Si", "Si", "Si", "Si", "Si", "Si", "Si", "Si", "Si", "Si", "Si", "Si", "Si", "Si", "Si", "Si", "Si", "Si", "Si", "Si", "Si", "Si", "Si", "Si", "Si", "Si", "Si", "Si", "Si", "Si", "Si", "Si", "Si", "Si", "Si", "Si", "Si", "Si", "Hf", "Hf", "Si", "Si", "Si", "Si", "Si", "Si", "Si", "Hf", "Hf", "Hf", "Hf", "Hf", "Si", "Hf", "Si", "Si", "Hf", "Hf", "Hf", "Hf", "Hf", "Hf", "Hf", "Hf", "Cu", "Cu", "Cu", "Cu", "Cu", "Cu", "Cu", "Cu", "Hf", "Hf", "Hf", "Hf", "Hf", "Hf", "Hf", "Hf", "Hf", "Hf", "Hf", "Hf", "Hf", "Hf", "Hf", "Hf", "Cu", "Cu", "Cu", "Cu", "Cu", "Cu", "Cu", "Cu"], "cartesian_positions_angstrom": [[-4.496, 6.756, -14.931], [2.246, 5.928, -14.841], [0.267, 1.948, -14.863], [-0.727, 4.934, -14.784], [-1.703, 7.795, -14.828], [1.262, 8.834, -14.833], [-2.61, 10.734, -14.493], [-3.556, 4.02, -14.367], [1.276, 3.927, -13.399], [0.333, 6.892, -13.234], [-3.81, 8.532, -12.572], [-0.713, 9.404, -12.607], [-1.31, 3.016, -12.474], [2.921, 7.606, -12.295], [-5.565, 5.682, -12.173], [-2.029, 6.061, -12.088], [-3.641, 4.003, -11.472], [0.762, 5.071, -11.04], [0.342, 7.612, -10.973], [-0.085, 1.851, -10.351], [-6.095, 3.476, -10.413], [-3.843, 6.97, -10.264], [-4.252, 9.401, -10.086], [0.001, 9.756, -9.978], [-1.706, 5.792, -9.223], [-5.697, 5.932, -9.086], [-1.849, 1.965, -8.77], [1.608, 5.761, -8.625], [-2.009, 9.519, -8.576], [-1.923, 3.978, -7.587], [-5.763, 3.962, -7.521], [-1.866, 7.496, -7.5], [-5.817, 7.649, -7.41], [1.92, 7.727, -7.422], [0.006, 7.7, -6.085], [-3.824, 3.865, -6.168], [-3.826, 7.653, -6.135], [-7.673, 3.872, -6.124], [-0.059, 3.845, -6.11], [0.0, 9.616, -4.76], [-3.846, 5.77, -4.76], [-3.846, 9.616, -4.76], [0.0, 1.923, -4.76], [0.0, 5.77, -4.76], [1.923, 5.77, -3.4], [-1.923, 1.923, -3.4], [-1.923, 5.77, -3.4], [-1.923, 9.616, -3.4], [-5.77, 5.77, -3.4], [1.923, 7.693, -2.04], [-1.923, 3.846, -2.04], [-1.923, 7.693, -2.04], [-5.77, 3.846, -2.04], [-5.77, 7.693, -2.04], [-3.846, 7.693, -0.68], [-7.693, 3.846, -0.68], [0.0, 3.846, -0.68], [0.0, 7.693, -0.68], [-3.846, 3.846, -0.68], [-3.846, 9.616, 0.68], [0.0, 1.923, 0.68], [0.0, 5.77, 0.68], [0.0, 9.616, 0.68], [-3.846, 5.77, 0.68], [-1.923, 5.77, 2.04], [-1.923, 9.616, 2.04], [-5.77, 5.77, 2.04], [1.923, 5.77, 2.04], [-1.923, 1.923, 2.04], [-1.923, 7.693, 3.4], [-5.77, 3.846, 3.4], [-5.77, 7.693, 3.4], [1.923, 7.693, 3.4], [-1.923, 3.846, 3.4], [0.0, 3.846, 4.76], [0.0, 7.693, 4.76], [-3.846, 3.846, 4.76], [-3.846, 7.693, 4.76], [-3.846, 11.539, 4.76], [1.71, 5.736, 6.86], [-0.414, 5.767, 6.006], [-0.156, 9.628, 6.221], [-3.84, 5.745, 6.184], [-3.856, 9.645, 6.017], [-0.28, 1.886, 6.161], [-5.886, 5.832, 7.285], [-2.131, 9.663, 7.605], [-0.735, 7.418, 8.172], [-7.8, 4.011, 8.342], [-2.682, 5.538, 8.324], [-3.233, 2.069, 8.501], [1.537, 6.466, 9.005], [-5.612, 7.998, 8.506], [-4.886, 3.978, 8.443], [-3.262, 7.781, 9.209], [-0.79, 2.392, 9.768], [-5.784, 5.943, 10.052], [-0.013, 4.883, 10.546], [1.28, 8.311, 10.67], [-1.795, 9.904, 10.359], [-3.023, 3.875, 10.547], [-7.504, 4.188, 11.03], [-4.694, 9.246, 10.907], [-1.12, 7.365, 11.413], [-3.735, 6.59, 11.531], [-0.931, 2.491, 12.621], [-5.058, 4.526, 12.837], [-0.054, 9.466, 12.982], [0.849, 6.455, 13.113], [-5.868, 7.428, 12.987], [-1.968, 5.354, 13.103], [-2.87, 8.369, 13.31], [-3.998, 11.136, 13.47], [-1.834, 10.35, 14.848], [-0.951, 7.442, 14.88], [1.765, 8.54, 14.813], [-4.998, 9.116, 14.903], [-4.034, 6.362, 14.795], [-2.971, 3.519, 14.833], [-0.049, 4.393, 14.825], [-6.827, 5.558, 14.795], [-0.1, 9.321, 16.693], [0.912, 6.424, 16.639], [-3.912, 11.234, 16.693], [-2.981, 8.367, 16.683], [-2.004, 5.492, 16.623], [-1.046, 2.58, 16.636], [-5.853, 7.362, 16.708], [-4.893, 4.507, 16.668], [-2.002, 10.285, 18.898], [-1.037, 7.381, 18.826], [1.835, 8.351, 18.826], [-4.896, 9.318, 18.874], [-3.924, 6.414, 18.869], [-2.961, 3.557, 18.864], [-0.093, 4.512, 18.844], [-6.821, 5.461, 18.867], [-3.916, 11.348, 20.674], [-2.961, 8.22, 20.653], [-0.081, 9.296, 20.623], [0.838, 6.443, 20.624], [-5.826, 7.266, 20.674], [-4.927, 4.654, 20.775], [-2.074, 5.554, 20.681], [-0.993, 2.524, 20.623]]}}], "notes_on_the_results": {"notes": ["in its cell the two crystals have mixed, so the interface isn't abrupt: the barrier there is that of the mixed layer found, and not of the contact's own crystal and face, and the interface energy includes the heat of that reaction, as far as this thin cell and short search let it go", "the search could add or remove atoms at the chemical potentials given, as if from a reservoir, and the interface energy includes what that gained; had the two crystals been their only source, with pure elements left over, the same cells would give 0.09 J/m², or less if those elements reacted in turn"]}, "run_times": ["structure search with the learned potential PET-MAD (145 atoms): 819 s on 16 vCPUs (AMD EPYC).", "r²SCAN relaxation in our DFT code (145 atoms): 196 s on 16 vCPUs (AMD EPYC).", "r²SCAN single point in our DFT code (145 atoms): 1,195 s on 16 vCPUs (AMD EPYC)."]}